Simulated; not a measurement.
{"series": "Crystals in I4/mmm with 2 Rh, 1 Sr and 2 X in the primitive cell: Hall coefficients", "what_changes": "the element X, and at times its site or the structure's type", "about": "These values are gathered from the members' own records, and the series may have further members that aren't given here. A pair of members is compared in the methods that have both. The methods disagree on it if two put it in opposite orders, each by more than any stated margin, and it's otherwise too close to tell if one is within that margin. Signs are counted likewise. A percentage is null where the mean size is within the margin. Agreement between methods doesn't show that they're right.", "quantities": [{"quantity": "the mean weak-field Hall coefficient at 295 K, for equal mean free paths, in 1e-10 m³/C", "methods_and_checks": ["Plane-wave PAW DFT, on perfect crystals at zero pressure, some of which may really be disordered, or stable only at another pressure or temperature. The main method is r²SCAN. Every method takes the main one's 0 K lattice. The transport is semiclassical, and the scattering isn't calculated: all states are assumed to have equal paths. The mean is a third of the Hall tensor's trace, and is negative for electrons. Our Hall coefficients missed their lab check, which was fixed beforehand for equal paths. In 15 nonmagnetic compounds at room temperature, two of them silicides and none an aluminide, the main method's differed from the measured ones by a median 59%, with one sign wrong, and 5 of 14 elements' signs were wrong too. For equal times the compounds' differed by 57%, with no sign wrong. With the phonons' own scattering they differed by 39%, with no sign wrong, in the 14 that gave a value. Most of the measurements are of films or were read off figures, and three doubtful ones were left out. Other studies of three of our worst misses, which we looked for only afterwards, differ from those used by up to tenfold and lie nearer to ours, so these figures may overstate our errors up to twofold."], "members": [{"member": "SrRh2P2 (I4/mmm)", "note": "In HSE06 the program warned of a possible lower state, with a gap or unpaired spins, though true metals can get that warning too. None was searched for. The mean Hall coefficient's sign depends on the scattering: r²SCAN's for equal paths is the opposite of that for equal times, and so may be wrong.", "r²SCAN": -0.898, "PBEsol": -0.831, "LAK": -1.12, "HSE06": -0.435, "r²SCAN with spin–orbit coupling": -0.761}, {"member": "SrRh2Ge2 (I4/mmm)", "note": "In HSE06 the program warned of a possible lower state, with a gap or unpaired spins, though true metals can get that warning too. None was searched for. The mean Hall coefficient's sign depends on the scattering: r²SCAN's for equal paths is the opposite of that for equal times, and so may be wrong. In r²SCAN its bands' parts of the mean Hall coefficient for equal paths nearly cancel, so unequal scattering could change even its sign.", "r²SCAN": -1.38, "PBEsol": -1.44, "LAK": -1.38, "HSE06": 0.493, "r²SCAN with spin–orbit coupling": -1.27}, {"member": "SrRh2As2 (I4/mmm)", "note": "In HSE06 the program warned of a possible lower state, with a gap or unpaired spins, though true metals can get that warning too. None was searched for. The mean Hall coefficient's sign depends on the scattering: r²SCAN's for equal paths is the opposite of that for equal times, and so may be wrong. In r²SCAN its bands' parts of the mean Hall coefficient for equal paths nearly cancel, so unequal scattering could change even its sign.", "r²SCAN": -0.318, "PBEsol": -0.354, "LAK": -0.445, "HSE06": 0.783, "r²SCAN with spin–orbit coupling": -0.111}], "agreement": {"margin": 0.05, "all methods": {"on_each_member's_sign": {"agree": 1, "disagree": 2}, "on_each_pair's_order": {"agree": 2, "disagree": 1}}, "PBEsol against r²SCAN": {"on_each_member's_sign": {"agree": 3, "disagree": 0}, "on_each_pair's_order": {"agree": 3, "disagree": 0}, "mean_difference": -0.00967, "mean_absolute_difference_as_percent_of_the_mean_size": 6.3, "mean_absolute_difference_in_changes_between_members_as_percent_of_their_mean_size": 12.0}, "LAK against r²SCAN": {"on_each_member's_sign": {"agree": 3, "disagree": 0}, "on_each_pair's_order": {"agree": 3, "disagree": 0}, "mean_difference": -0.116, "mean_absolute_difference_as_percent_of_the_mean_size": 13.4, "mean_absolute_difference_in_changes_between_members_as_percent_of_their_mean_size": 20.9}, "HSE06 against r²SCAN": {"on_each_member's_sign": {"agree": 1, "disagree": 2}, "on_each_pair's_order": {"agree": 2, "disagree": 1}, "mean_difference": 1.15, "mean_absolute_difference_as_percent_of_the_mean_size": 132.4, "mean_absolute_difference_in_changes_between_members_as_percent_of_their_mean_size": 132.8}, "r²SCAN with spin–orbit coupling against r²SCAN": {"on_each_member's_sign": {"agree": 3, "disagree": 0}, "on_each_pair's_order": {"agree": 3, "disagree": 0}, "mean_difference": 0.151, "mean_absolute_difference_as_percent_of_the_mean_size": 17.5, "mean_absolute_difference_in_changes_between_members_as_percent_of_their_mean_size": 9.1}}}, {"quantity": "the mean weak-field Hall coefficient at 295 K, for equal relaxation times, in 1e-10 m³/C", "methods_and_checks": ["Plane-wave PAW DFT, on perfect crystals at zero pressure, some of which may really be disordered, or stable only at another pressure or temperature. The main method is r²SCAN. Every method takes the main one's 0 K lattice. The transport is semiclassical, and the scattering isn't calculated: all states are assumed to have equal times. The mean is a third of the Hall tensor's trace, and is negative for electrons. Our Hall coefficients missed their lab check, which was fixed beforehand for equal paths. In 15 nonmagnetic compounds at room temperature, two of them silicides and none an aluminide, the main method's differed from the measured ones by a median 59%, with one sign wrong, and 5 of 14 elements' signs were wrong too. For equal times the compounds' differed by 57%, with no sign wrong. With the phonons' own scattering they differed by 39%, with no sign wrong, in the 14 that gave a value. Most of the measurements are of films or were read off figures, and three doubtful ones were left out. Other studies of three of our worst misses, which we looked for only afterwards, differ from those used by up to tenfold and lie nearer to ours, so these figures may overstate our errors up to twofold."], "members": [{"member": "SrRh2P2 (I4/mmm)", "note": "In HSE06 the program warned of a possible lower state, with a gap or unpaired spins, though true metals can get that warning too. None was searched for. The mean Hall coefficient's sign depends on the scattering: r²SCAN's for equal paths is the opposite of that for equal times, and so may be wrong.", "r²SCAN": 0.435, "PBEsol": 0.414, "LAK": 0.353, "HSE06": 0.49, "r²SCAN with spin–orbit coupling": 0.492}, {"member": "SrRh2Ge2 (I4/mmm)", "note": "In HSE06 the program warned of a possible lower state, with a gap or unpaired spins, though true metals can get that warning too. None was searched for. The mean Hall coefficient's sign depends on the scattering: r²SCAN's for equal paths is the opposite of that for equal times, and so may be wrong. In r²SCAN its bands' parts of the mean Hall coefficient for equal paths nearly cancel, so unequal scattering could change even its sign.", "r²SCAN": 1.77, "PBEsol": 1.66, "LAK": 1.98, "HSE06": 2.92, "r²SCAN with spin–orbit coupling": 1.86}, {"member": "SrRh2As2 (I4/mmm)", "note": "In HSE06 the program warned of a possible lower state, with a gap or unpaired spins, though true metals can get that warning too. None was searched for. The mean Hall coefficient's sign depends on the scattering: r²SCAN's for equal paths is the opposite of that for equal times, and so may be wrong. In r²SCAN its bands' parts of the mean Hall coefficient for equal paths nearly cancel, so unequal scattering could change even its sign.", "r²SCAN": 0.72, "PBEsol": 0.64, "LAK": 0.655, "HSE06": 0.986, "r²SCAN with spin–orbit coupling": 0.835}], "agreement": {"margin": 0.05, "all methods": {"on_each_member's_sign": {"agree": 3, "disagree": 0}, "on_each_pair's_order": {"agree": 3, "disagree": 0}}, "PBEsol against r²SCAN": {"on_each_member's_sign": {"agree": 3, "disagree": 0}, "on_each_pair's_order": {"agree": 3, "disagree": 0}, "mean_difference": -0.0703, "mean_absolute_difference_as_percent_of_the_mean_size": 7.2, "mean_absolute_difference_in_changes_between_members_as_percent_of_their_mean_size": 6.7}, "LAK against r²SCAN": {"on_each_member's_sign": {"agree": 3, "disagree": 0}, "on_each_pair's_order": {"agree": 3, "disagree": 0}, "mean_difference": 0.021, "mean_absolute_difference_as_percent_of_the_mean_size": 12.2, "mean_absolute_difference_in_changes_between_members_as_percent_of_their_mean_size": 21.9}, "HSE06 against r²SCAN": {"on_each_member's_sign": {"agree": 3, "disagree": 0}, "on_each_pair's_order": {"agree": 3, "disagree": 0}, "mean_difference": 0.49, "mean_absolute_difference_as_percent_of_the_mean_size": 50.3, "mean_absolute_difference_in_changes_between_members_as_percent_of_their_mean_size": 82.0}, "r²SCAN with spin–orbit coupling against r²SCAN": {"on_each_member's_sign": {"agree": 3, "disagree": 0}, "on_each_pair's_order": {"agree": 3, "disagree": 0}, "mean_difference": 0.0873, "mean_absolute_difference_as_percent_of_the_mean_size": 9.0, "mean_absolute_difference_in_changes_between_members_as_percent_of_their_mean_size": 4.3}}}, {"quantity": "the transverse magnetoresistance at 295 K, in 10 T and for a path of 10 nm, in %", "methods_and_checks": ["Plane-wave PAW DFT, on perfect crystals at zero pressure, some of which may really be disordered, or stable only at another pressure or temperature. The main method is r²SCAN. Every method takes the main one's 0 K lattice. The transport is semiclassical, and the scattering isn't calculated: all states are assumed to have equal paths. It's a mean over three axes at right angles, and has no lab check."], "members": [{"member": "SrRh2P2 (I4/mmm)", "note": "In HSE06 the program warned of a possible lower state, with a gap or unpaired spins, though true metals can get that warning too. None was searched for.", "r²SCAN": 0.87, "PBEsol": 0.88, "LAK": 0.88, "HSE06": 0.74, "r²SCAN with spin–orbit coupling": 0.73}, {"member": "SrRh2Ge2 (I4/mmm)", "note": "In HSE06 the program warned of a possible lower state, with a gap or unpaired spins, though true metals can get that warning too. None was searched for.", "r²SCAN": 0.67, "PBEsol": 0.68, "LAK": 0.68, "HSE06": 0.38, "r²SCAN with spin–orbit coupling": 0.59}, {"member": "SrRh2As2 (I4/mmm)", "note": "In HSE06 the program warned of a possible lower state, with a gap or unpaired spins, though true metals can get that warning too. None was searched for.", "r²SCAN": 0.89, "PBEsol": 0.91, "LAK": 0.9, "HSE06": 0.63, "r²SCAN with spin–orbit coupling": 0.74}], "agreement": {"margin": 0.01, "all methods": {"on_each_member's_sign": {"agree": 3, "disagree": 0}, "on_each_pair's_order": {"agree": 2, "disagree": 1}}, "PBEsol against r²SCAN": {"on_each_member's_sign": {"agree": 3, "disagree": 0}, "on_each_pair's_order": {"agree": 3, "disagree": 0}, "mean_difference": 0.0133, "mean_absolute_difference_as_percent_of_the_mean_size": 1.6, "mean_absolute_difference_in_changes_between_members_as_percent_of_their_mean_size": 4.5}, "LAK against r²SCAN": {"on_each_member's_sign": {"agree": 3, "disagree": 0}, "on_each_pair's_order": {"agree": 3, "disagree": 0}, "mean_difference": 0.01, "mean_absolute_difference_as_percent_of_the_mean_size": 1.2, "mean_absolute_difference_in_changes_between_members_as_percent_of_their_mean_size": 0.0}, "HSE06 against r²SCAN": {"on_each_member's_sign": {"agree": 3, "disagree": 0}, "on_each_pair's_order": {"agree": 2, "disagree": 1}, "mean_difference": -0.227, "mean_absolute_difference_as_percent_of_the_mean_size": 28.0, "mean_absolute_difference_in_changes_between_members_as_percent_of_their_mean_size": 72.7}, "r²SCAN with spin–orbit coupling against r²SCAN": {"on_each_member's_sign": {"agree": 3, "disagree": 0}, "on_each_pair's_order": {"agree": 2, "disagree": 0, "too_close_to_tell": 1}, "mean_difference": -0.123, "mean_absolute_difference_as_percent_of_the_mean_size": 15.2, "mean_absolute_difference_in_changes_between_members_as_percent_of_their_mean_size": 31.8}}}]}